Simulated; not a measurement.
{"formula": "Al2AmBr8", "space_group": "P2/c", "property": "relaxed structure and formation energy", "method": {"name": "r²SCAN+rVV10", "program": "dft", "known_error": "On compounds of Pa to Cm in our tests, with or without rVV10, it missed over 50 measured formation enthalpies by 0.07 to 0.08 eV per atom and 147 volumes by 2.2% on average."}, "notes": ["DFT took every step of the relaxation. No distortion of lower symmetry was looked for, except any that an order of spins or orbitals brings, so the crystal may be unstable against one.", "The values with spin–orbit coupling rest on a further run, with no atom moved and the spins started along c. All the others leave it out. With Pa to Cm we haven't tested the coupling's effect on the formation energy against measurement, and it can differ much between functionals and between programs.", "The hull is built from a list of measured and predicted phases of these elements, in the same method. Most of those were relaxed by a learned potential and then loosely by DFT, which in a few left the potential's cell as it was.", "In our tests the cohesive energies of Th to Cm missed by up to 1 eV per atom.", "The density takes Am's mass number as 243.", "A label such as Br1 counts that element's sites, in the structure's order.", "Our list of phases has no other structure of this formula, so none was compared.", "Nearly all the compounds of Am from which the hull is built are copies of like elements' compounds, so a missing competing phase is likelier than usual.", "In our tests against measurement, r²SCAN bound trivalent americium too weakly, by about 0.8 eV for each Am atom, and tetravalent by 0.4. So it can make americium divalent where it really isn't.", "Americium has no stable isotope, so this crystal is radioactive.", "With spin–orbit coupling a gap in r²SCAN+rVV10 is usually too narrow, so it needn't be nearer the real one than the gap without.", "r²SCAN+rVV10 can choose the wrong magnetic order, or give one to a crystal that really has none."], "caution": "Some of these results are doubtful; see the notes after them.", "structure": {"cell": {"a": 7.124, "b": 7.328, "c": 13.472, "beta": 92.56}, "sites": [["Al", "4g", 0.1756, 0.2459, 0.4141], ["Am", "2e", 0, 0.6642, 0.25], ["Br", "4g", 0.1324, 0.3312, 0.1187], ["Br", "4g", 0.2646, 0.0106, 0.828], ["Br", "4g", 0.2344, 0.172, 0.5796], ["Br", "4g", 0.3509, 0.4965, 0.3679]], "relaxed_in": "r²SCAN+rVV10", "before_relaxation": {"source": "a guess, made by putting other elements into another crystal's structure, with its cell estimated from like compounds, by learned potentials and a fit to DFT's volumes", "space_group": "P2/c", "cell": {"a": 7.833, "b": 7.43, "c": 13.437, "beta": 94.6}, "sites": [["Al", "4g", 0.1678, 0.2406, 0.4222], ["Am", "2e", 0, 0.6494, 0.25], ["Br", "4g", 0.1127, 0.3217, 0.116], ["Br", "4g", 0.2328, 0.0265, 0.8466], ["Br", "4g", 0.2367, 0.1961, 0.5906], ["Br", "4g", 0.3288, 0.4751, 0.366]]}}, "values": {"formation_energy_eV_per_atom": -1.495, "energy_above_hull_meV_per_atom": 0, "cohesive_energy_eV_per_atom": 3.49, "band_gap_eV": 1.33, "gap_is_direct": false, "least_direct_gap_eV": 1.36, "density_g_per_cm3": 4.43, "volume_Å3_per_atom": 31.94, "magnetic_order": "ferromagnetic", "kind_of_order_is_decided_in_this_method": false, "net_moment_μB_per_formula_unit": 7.0, "formation_energy_with_spin_orbit_eV_per_atom": -1.468, "band_gap_with_spin_orbit_eV": 0.72, "dimensions_of_bonding": 2, "is_polar": false, "nearest_neighbours_Å": {"Al–Br": 2.3, "Am–Br": 3.14}, "neighbours": {"Al": "4 Br (1 at 2.30, 2 at 2.31 and 1 at 2.32 Å) [AlBr₄ tetrahedron, angles 105 to 114°]", "Am": "8 Br at 3.14 to 3.19 Å [AmBr₈ triangular dodecahedron]", "Br1": "1 Al at 2.30 Å and 1 Am at 3.18 Å", "Br2": "1 Al at 2.31 Å and 1 Am at 3.19 Å", "Br3": "1 Al at 2.31 Å and 1 Am at 3.14 Å", "Br4": "1 Al at 2.32 Å and 1 Am at 3.15 Å"}, "shortest_distances_of_other_pairs_Å": {"Al–Am": 3.95}, "lowest_mixture_of_other_formulas": [{"formula": "AlBr3", "space_group": "C2/m", "share_of_atoms": 0.727, "formation_energy_eV_per_atom": -1.246, "structure_is_by_analogy": true}, {"formula": "AmBr2", "space_group": "P4/n", "share_of_atoms": 0.273, "formation_energy_eV_per_atom": -2.084, "structure_is_by_analogy": true}], "energy_above_that_mixture_meV_per_atom": -21}, "notes_on_the_results": {"notes": ["Through its 4 Br, Al shares an edge with 1 Am, and corners with 2 Am. Through its 8 Br, Am shares edges with 2 Al, and corners with 4 Al.", "The strongest bonds, judged by their lengths, form layers, and the shortest contact between those is Br–Br at 3.87 Å.", "The formation energy is relative to fcc Al, double hcp Am (antiferromagnetic in r²SCAN+rVV10, unlike the real metal) and solid Br₂.", "The AlBr₃ in the mixture lies 26 meV per atom below a measured form, which is in space group P2_1/c (COD 1557154).", "The magnetic order is undecided, since the lowest states are too close to rank with confidence. The spins lie 7.1 Å or more apart and hardly couple, so they would be paramagnetic at all but the lowest temperatures.", "The gap depends on the order: in r²SCAN+rVV10 and on the same k-points, another state, with opposed spins and no net moment, has a gap that is 0.09 eV wider.", "The band gap is indirect, from the zone-boundary point k = (0.5, 0.5, 0) to Γ. Both edges of the gap belong to the majority spin. The least direct gap within one spin lies at Γ. r²SCAN puts the filled 5f levels of americium too high and the empty ones too low, so the real gap may be much wider than r²SCAN's, as it was by 1.5 to 2 eV in our tests of three dioxides. Here k is in the reciprocal axes of the conventional cell."]}, "run_times": {"relaxation_and_ground_state": ["r²SCAN+rVV10 single point, 23 runs (spin-polarised): from 18 s (22 atoms, 18 k-points, light settings) to 2.0 min (44 atoms, 16 k-points, light settings) on 16 vCPUs, summing to 21 min.", "r²SCAN+rVV10 single point, 2 runs (22 atoms, 8 k-points, spin-polarised, light settings): 1.8 to 2.2 min each on 4 vCPUs (Intel Xeon).", "r²SCAN+rVV10 relaxation, 7 runs (spin-polarised): from 78 s (22 atoms, 18 k-points, 2 steps) to 11 min (44 atoms, 12 k-points, 21 steps) on 16 vCPUs, summing to 33 min.", "r²SCAN+rVV10 single point with band energies, 3 runs (22 atoms, spin-polarised): from 60 s (64 k-points, bands at 42 k-points) to 2.2 min (64 k-points, bands at 10 k-points) on 16 vCPUs, summing to 4.3 min.", "r²SCAN+rVV10+SOC single point with band energies, 2 runs (22 atoms, 8 k-points): 4.7 min (bands at 15 k-points) and 34 min (with a search for the band edges over many further k-points) on 16 vCPUs (Intel Xeon).", "Together these used 26 vCPU-hours."]}}